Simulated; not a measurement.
{"formula": "MnTa4S8", "space_group": "P6_3/mmc", "property": "surface energy and work function", "of": {"face": "(0 0 0 1)", "terminations": ["Mn, with 4 S at 1.58 Å beneath it as cut", "4 S, with 4 Ta at 1.56 Å beneath it as cut"]}, "method": {"name": "r²SCAN on a slab", "program": "dft", "known_error": "In our r²SCAN tests on four faces of Fe and Ni, work functions were 0.25 to 1.0 eV too low, and Fe's mean surface energy matched measurement; other magnets' are untested."}, "notes": ["Those differ slightly, which adds to the error of any difference between the runs, and can by itself fail a check.", "The slab was started in the crystal's magnetic order, and no other was tried at the face.", "The surface stress is rough: in our test on one face of a metal, it went from 0.8 to 1.9 N/m with the mesh and the thickness.", "The moments are sizes, for each element's outermost atoms, however deep those lie. Each is within a sphere whose radius is about 0.4 of its atom's shortest bond, so a change in that bond at the face changes the value by that alone.", "The cut breaks 7.8 Mn–S (2.52 Å) and 2.6 Mn–Ta (3.14 Å) bonds per nm², for the two new faces together.", "The slab's two sides differ, so its energy and stress are their means, and any pair of numbers is in the order of the terminations.", "The slab is bare and stoichiometric. A learned potential (PET-OMat) chose its cut and starting positions, from which r²SCAN relaxed it, with its middle held. A reconstruction may have been missed, and no other thickness was tried.", "The values leave out spin–orbit coupling.", "The remaining notes are on the crystal's structure and ground state.", "Without a U, r²SCAN can turn an insulating sulfide or selenide with moments into a metal, as r²SCAN did GaV₄S₈ in our tests, though most such metals had no gap in HSE06 either.", "r²SCAN can give a metal moments that are too large, or that the real one lacks, and can choose the wrong order."], "structure": {"cell": {"a": 6.678, "c": 12.568}, "sites": [["Mn", "2a", 0, 0, 0], ["Ta", "2b", 0, 0, 0.25], ["Ta", "6h", 0.4933, 0.9866, 0.25], ["S", "4f", "1/3", "2/3", 0.1228], ["S", "12k", 0.1685, 0.337, 0.6272]], "relaxed_in": "r²SCAN", "starting_structure": "a calculated one from the Materials Project", "slab": {"atoms": 26, "thickness_A": 12.6, "surface_cell": {"a": 6.68, "b": 6.68, "gamma": 60.0}}}, "values": {"mean_surface_energy_J_per_m2": 0.52, "work_function_eV": [3.17, 5.97], "mean_tensile_surface_stress_averaged_over_directions_N_per_m": 0.0, "outer_atoms_move_out_from_slab_middle_A": [{"Mn": -0.32}, {"S": -0.01}], "moment_within_spheres_of_topmost_atoms_μB": [{"Mn": 3.99}, {"Mn": 4.13}], "their_moment_within_spheres_in_the_crystal_μB": [{"Mn": 4.12}, {"Mn": 4.12}]}, "ground_state": {"method": "r²SCAN", "program": "dft", "energy_above_hull_meV_per_atom": 0, "magnetic_order": "ferromagnetic"}, "notes_on_the_results": {"notes": ["Another cut of this face gives 0.48 J/m²."]}, "run_times": {"this_property": ["The learned potential PET-OMat, first guess at the structure, which DFT may not use (26 atoms): 11 s on 4 vCPUs (AMD EPYC).", "The learned potential PET-OMat, screening and relaxations of candidate slabs, 4 runs: from 54 s (at most 96 atoms, 1 face) to 6.4 min (at most 158 atoms, 9 faces) on 16 vCPUs, summing to 11 min.", "r²SCAN relaxation in a fixed cell (26 atoms, 36 k-points, spin-polarised, cell with vacuum, 4 steps): 34 s on 16 vCPUs (AMD EPYC 9R45).", "r²SCAN relaxation in a fixed cell (52 atoms, 24 k-points, spin-polarised, cell with vacuum, 5 steps): 8 s on one H100 GPU.", "r²SCAN single point (26 atoms, 81 k-points, spin-polarised, cell with vacuum): 14 min on 4 vCPUs (Intel Xeon 6975P-C).", "r²SCAN single point, 3 runs (spin-polarised): from 50 s (26 atoms, 486 k-points) to 3.2 min (52 atoms, 270 k-points) on 16 vCPUs (AMD EPYC), summing to 7.2 min.", "r²SCAN relaxation in a fixed cell, 2 runs (52 atoms, 18 k-points, spin-polarised, cell with vacuum): 2.2 min (8 steps) and 9.0 min (10 steps) on 16 vCPUs (AMD EPYC).", "r²SCAN single point, 4 runs (spin-polarised): from 1.9 min (26 atoms, 540 k-points) to 4.2 min (52 atoms, 36 k-points, cell with vacuum) on 16 vCPUs (AMD EPYC), summing to 11 min.", "Together these used 12 vCPU-hours and 8 s of an H100.", "These runs were for 4 cuts of its faces together."]}}